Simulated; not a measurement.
{"formula": "La2Pd5Si", "space_group": "I4mm", "property": "optical response and colour of a metal", "method": {"name": "r²SCAN", "program": "dft", "known_error": "In our tests on 21 metals, its reflectance near 633 nm missed the measured one by 4 percentage points in the median, but by 19 to 28 in copper, TiN and AuAl₂, and in an earlier test by 38 in VN."}, "notes": ["The spectrum is that of independent particles, without local fields or spin–orbit coupling. The free electrons' damping isn't calculated, but taken as 0.1 eV. The transitions between bands are smeared by 0.1 eV, and their lifetimes, which would smooth peaks and dips, are left out.", "A reflectance is a flat surface's at normal incidence, and the colour is that of its mirror reflection in daylight. They and ε are means over polarisations. The film is free-standing and has that mean ε, and the sunlight is AM1.5G. The sphere is far smaller than the wavelength, and a value for a range is a mean over photon energy. The dip is the lowest clear local minimum from 390 to 750 nm, and its place is only rough.", "r²SCAN misplaces the f levels of La, so the transitions from or to them are unreliable."], "caution": "Some of these results are doubtful; see the notes after them.", "structure": {"cell": {"a": 6.108, "c": 8.905}, "sites": [["La", "4b", 0, 0.5, 0], ["Pd", "2a", 0, 0, 0.0325], ["Pd", "8c", 0.2273, 0.2273, 0.2528], ["Si", "2a", 0, 0, 0.7622]], "relaxed_in": "r²SCAN", "starting_structure": "a calculated one from the Alexandria database"}, "values": {"unscreened_plasma_energy_of_free_electrons_eV": null, "polarisation_of_plasmon_and_onset": "none, as they are those of the mean ε", "lowest_plasmon_eV": null, "interband_onset_eV": null, "reflectance_percent": {"450 nm": 41, "550 nm": 45, "633 nm": 54, "650 nm": 55}, "permittivity_at_633_nm": {"ε1": -3.4, "ε2": 15}, "dip_in_reflectance": {"wavelength_nm": 420, "reflectance_percent": 38}, "interband_ε2": {"0.5 eV": 43, "0.75 eV": 71, "1 eV": 55, "1.25 eV": 34, "1.5 eV": 25, "2 eV": 14, "3 eV": 10, "5 eV": 8.8}, "plasmonic_quality_−ε1/ε2_at_633_nm": 0.23, "colour_CIELAB": {"L*": 74, "a*": 3, "b*": 6, "C*": 6}, "sunlight_absorbed_by_an_opaque_piece_percent": 44, "daylight_through_a_10_nm_film_percent": 33, "width_of_hyperbolic_range_eV": 0.0, "absorption_of_a_small_sphere_in_water_um2_per_um3": {"400 to 700 nm": 19, "700 to 1350 nm": 5.2}, "mean_interband_ε2_from_800_to_2500_nm": 47}, "ground_state": {"method": "r²SCAN", "program": "dft", "energy_above_hull_meV_per_atom": 78, "magnetic_order": "none"}, "notes_on_the_results": {"notes": ["In this method it is a semimetal, whose few free carriers depend on how the Fermi level is smeared. Their plasma energy comes out about 1.4 eV (1.5 across c and 1.1 along c), which is too rough to count as a value, and the plasmon gets none either.", "Up to 8 eV, the mean ε₂ of the transitions between bands has a local peak of 74 at 0.8 eV. It is already over 1 at 0.3 eV, the lowest energy that is looked at, so no onset is given.", "At 633 nm, depending on the polarisation, it reflects 55% across c and 51% along c, a contrast of 4 points.", "The absorption of a small sphere of it in water has no strong, clear peak between 0.5 and 5 eV, but rises to 59 μm² per μm³ by 5 eV. The sphere's plasmon needs ε₁ near −3.5 and a small ε₂.", "From 3.54 eV to 4.39 eV, ε₁ is negative for one polarisation and positive for another, and that is the widest of several such stretches. But to count as hyperbolic it has to be larger in size than ε₂ in both, and no such range is 0.05 eV wide. Within that stretch it comes nearest at 3.72 eV, where ε is −1.7 + 11i across c and 5.1 + 12i along c."]}, "run_times": {"this_property": ["r²SCAN single point with independent-particle optics (8 atoms, 7×7×7 k-mesh, 156 bands, k·p interpolation between the k-points): 2.5 min on 4 vCPUs (Intel Xeon)."]}}